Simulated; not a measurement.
{"formula": "RhPdSn6", "space_group": "C2/m", "property": "electric field gradients and quadrupole couplings", "method": {"name": "r²SCAN", "program": "our DFT code", "known_error": "In our tests on 74 crystals, 83 quadrupole couplings of various elements lay typically 10% from the measured ones, and within 25% four times in five, though small ones can be far off."}, "notes": ["The gradients are for atoms at rest. Vzz is the tensor's principal value of largest size. A coupling is the size of eQVzz/h, for the isotope's tabulated quadrupole moment Q (Stone, IAEA, INDC(NDS)-0833, 2021). A site's number counts its element's sites in the structure's order.", "Spin–orbit coupling is left out, which can move the gradients at and beside Sn. In our tests it moved some heavy elements' by next to nothing, and Bi's in Bi₂Se₃ by over half.", "The gradient at Pd is what is left of large parts that cancel. In our repeats of gradients over 0.3 × 10²¹ V/m² that passed our other checks, our DFT code's and VASP's sizes differed by over a quarter at 3 of 36 sites of Pd and 12 of 55 of Pt.", "The remaining notes are on the crystal's structure and ground state.", "r²SCAN puts grey tin, the reference for Sn, about 0.1 eV per atom too far below white tin, the metal (against the real difference in Mehl et al., arXiv:2010.07168). So a metal's formation energy can be about 0.1 eV too high for each Sn atom, as our fit to measured intermetallics also finds, with a wide scatter. That changes its energy above the hull only where elemental Sn is a competing phase."], "caution": "Some of these results are doubtful; see the notes after them.", "structure": {"cell": {"a": 13.327, "b": 4.541, "c": 7.864, "beta": 126.33}, "sites": [["Rh", "2a", 0, 0, 0], ["Pd", "2d", 0, 0.5, 0.5], ["Sn", "4i", 0.0944, 0, 0.7645], ["Sn", "4i", 0.2489, 0, 0.257], ["Sn", "4i", 0.4121, 0, 0.748]], "relaxed_in": "r²SCAN", "starting_structure": "a calculated one from the Alexandria database"}, "values": {"sites": {"Rh": {"Vzz_1e21_V_per_m2": 3.93, "asymmetry": 0.09}, "Pd": {"Vzz_1e21_V_per_m2": 3.2, "asymmetry": 0.0, "Vzz_axis": "towards a neighbouring Sn", "isotope": "105Pd", "quadrupole_coupling_size_MHz": 51.1, "highest_NQR_line_MHz": 15.3}, "Sn1": {"Vzz_1e21_V_per_m2": -4.83, "asymmetry": 0.1}, "Sn2": {"Vzz_1e21_V_per_m2": -16.7, "asymmetry": 0.05}, "Sn3": {"Vzz_1e21_V_per_m2": 4.87, "asymmetry": 0.58}}}, "ground_state": {"method": "r²SCAN", "program": "our DFT code", "energy_above_hull_meV_per_atom": 84, "magnetic_order": "none"}, "notes_on_the_results": {"notes": ["By Löwdin's projections, Pd's d orbitals hold 9.33 electrons, and dxy + dx²−y² − (dxz + dyz)/2 − dz² is +0.02, with z along the axis of Vzz. These counts move charge from anions to cations, so they compare only between sites with like neighbours, and to about 0.03 electron. A positive imbalance makes Vzz more positive, but uneven p orbitals, which aren't counted, often outweigh it.", "At Rh, Sn1, Sn2 and Sn3, a coarser mesh of k-points may change the gradient by up to a quarter, or by 0.04 × 10²¹ V/m² where it is small."]}, "run_times": {"this_property": ["Our DFT code, r²SCAN single point with electric field gradients, 2 runs (8 atoms): 13 s (980 k-points) and 22 s (2,268 k-points) on 16 vCPUs (AMD EPYC).", "Our DFT code, r²SCAN single point (8 atoms, 540 k-points): 12 s on 16 vCPUs (AMD EPYC).", "Together these used 13 vCPU-minutes."]}}